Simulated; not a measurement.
{"formula": "Rb2KRhF6", "space_group": "I4/m", "property": "spin–orbit splittings at the band edges", "method": {"name": "r²SCAN with spin–orbit coupling", "program": "dft", "known_error": "In our tests on 11 semiconductors with no atom heavier than tellurium, r²SCAN's split-off energies were typically 5% under the measured ones (in Carrier and Wei, arXiv:cond-mat/0403409), while its gaps are usually too narrow, and its spin splittings have had only one test against measurement (Sakano et al., arXiv:1205.3005)."}, "notes": ["The bands, and so the gap, were made self-consistent with spin–orbit coupling, with no atom moved.", "The crystal has an inversion, which with time reversal keeps every level twofold, so no band's spins are split.", "Coordinates of k are in the reciprocal axes of the conventional cell.", "The remaining notes are on the crystal's structure and ground state.", "In our tests on compounds of Rh, Ir, Pd, Pt or Au with oxygen or a halogen, the gap in r²SCAN was typically 30 to 50% narrower than HSE06's, which may itself be too wide."], "structure": {"cell": {"a": 6.253, "c": 8.983}, "sites": [["Rb", "4d", 0, 0.5, 0.25], ["K", "2a", 0, 0, 0], ["Rh", "2b", 0, 0, 0.5], ["F", "4e", 0, 0, 0.2789], ["F", "8h", 0.2371, 0.3225, 0]], "relaxed_in": "r²SCAN", "starting_structure": "a calculated one from the Alexandria database"}, "values": {"r²SCAN_gap_without_the_coupling_eV": 2.78, "r²SCAN_gap_with_the_coupling_eV": 2.68, "valence_top_at": "zone-boundary point k = (0.5, 0.5, 0)", "conduction_bottom_at": "zone-boundary point k = (0, 0, 1)", "valence_split_off_energy_eV": 0.24, "valence_spin_splitting_meV": 0, "valence_spin_splitting_coefficient_α_eV_Å": 0, "conduction_spin_splitting_meV": 0, "conduction_spin_splitting_coefficient_α_eV_Å": 0}, "ground_state": {"method": "r²SCAN", "program": "dft", "energy_above_hull_meV_per_atom": 0, "magnetic_order": "none"}, "notes_on_the_results": {"notes": ["Without the coupling, the valence edge at the zone-boundary point k = (0.5, 0.5, 0.5) has three levels within 80 meV. With it, the second pair of levels there lies 224 meV lower than the first, and the third 270 meV lower. That fits one threefold level which the crystal field has split, with a split-off energy of 237 meV, though the levels' orbitals weren't examined. The coupling has the reverse of its sign in p orbitals, so papers often give this energy a minus sign.", "Without the coupling, the conduction edge isn't a threefold level that lies clear of the other bands, so it gets no split-off energy."]}, "run_times": {"this_property": ["r²SCAN+SOC single point with band energies (10 atoms, 4×4×4 k-mesh, with a search for the band edges over many further k-points): 8 s on 16 vCPUs (Intel Xeon)."]}}